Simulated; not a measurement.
{"formula": "LaIrZnGe2", "space_group": "I-4m2", "property": "band gap", "method": {"name": "HSE06, without phonons or spin–orbit coupling", "program": "dft", "known_error": "In our tests HSE06 closed several narrow gaps, of up to 0.3 eV, and an optical one of 0.75 eV. A zero can also be false where the real crystal has a lower symmetry."}, "values": {"band_gap_eV": 0.0, "band_gap_with_spin_orbit_eV": null}, "structure": {"cell": {"a": 4.197, "c": 10.77}, "sites": [["La", "2a", 0, 0, 0], ["Ir", "2c", 0, 0.5, 0.25], ["Zn", "2d", 0, 0.5, 0.75], ["Ge", "4e", 0, 0, 0.3785]], "relaxed_in": "r²SCAN", "starting_structure": "a calculated one from the Alexandria database"}, "ground_state": {"method": "r²SCAN", "program": "dft", "energy_above_hull_meV_per_atom": 102, "band_gap_eV": 0.0, "band_gap_with_spin_orbit_eV": 0.0, "magnetic_order": "none"}, "notes_on_the_results": {"notes": ["HSE06 with spin–orbit coupling wasn't run, since so plain a metal would have no gap with it either.", "The remaining notes are on the crystal's structure and ground state.", "The crystal lies 102 meV per atom above another structure of this formula, one from our own calculations in space group P4/nmm."]}, "run_times": {"this_property": ["HSE06 single point with band energies (5 atoms, 147 k-points, bands at 7 k-points): 16 s on 16 vCPUs (AMD EPYC)."]}}